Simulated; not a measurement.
{"formula": "MnVS4", "space_group": "P2/m", "property": "relaxed structure and formation energy", "method": {"name": "r²SCAN+rVV10", "program": "dft", "known_error": "On layered crystals in our tests, it missed measured formation enthalpies by 0.08 eV per atom and volumes by 1.9% on average. Its competing phases and elements may have used any of our builds. Put on one zero, their energies agreed within 0.13 meV per atom in nine of ten, but about one magnetic run in fifty ended in another state."}, "notes": ["A learned potential took the relaxation's first steps, and DFT finished it. No distortion of lower symmetry was looked for, except any that an order of spins or orbitals brings, so the crystal may be unstable against one.", "The hull is built from a list of measured and predicted phases of these elements, in the same method. Most of those were relaxed by a learned potential and then loosely by DFT, which in a few left the potential's cell as it was.", "In our tests the cohesive energies of 22 transition metals missed by 0.4 eV per atom on average, and a compound carries its elements' errors in proportion.", "The states at the Fermi level are averaged over about 0.1 eV.", "A label such as S1 counts that element's sites, in the structure's order.", "The formation energy is relative to antiferromagnetic δ-Mn (lower in r²SCAN+rVV10 than its usual form), bcc V and orthorhombic S₈.", "Our list of phases has no other structure of this formula, so none was compared.", "Without a U, r²SCAN+rVV10 can turn an insulating sulfide or selenide with moments into a metal, as r²SCAN did GaV₄S₈ in our tests, though most such metals had no gap in HSE06 either.", "r²SCAN+rVV10 can give a metal moments that are too large, or that the real one lacks, and can choose the wrong order."], "caution": "Some of these results are doubtful; see the notes after them.", "structure": {"cell": {"a": 5.841, "b": 3.302, "c": 5.586, "beta": 89.76}, "sites": [["Mn", "1a", 0, 0, 0], ["V", "1e", 0.5, 0.5, 0], ["S", "2m", 0.3303, 0, 0.7558], ["S", "2n", 0.164, 0.5, 0.2398]], "relaxed_in": "r²SCAN+rVV10", "before_relaxation": {"source": "a calculated one from the Alexandria database", "space_group": "P2/m", "cell": {"a": 5.542, "b": 3.233, "c": 6.535, "beta": 90.59}, "sites": [["Mn", "1a", 0, 0, 0], ["V", "1e", 0.5, 0.5, 0], ["S", "2m", 0.3272, 0, 0.7796], ["S", "2n", 0.1614, 0.5, 0.2165]]}}, "values": {"formation_energy_eV_per_atom": -0.9, "energy_above_hull_meV_per_atom": 32, "cohesive_energy_eV_per_atom": 4.35, "band_gap_eV": 0.0, "states_at_fermi_level_per_eV_per_atom": 0.25, "unenhanced_sommerfeld_coefficient_mJ_per_K2_per_mol_of_atoms": 0.59, "density_g_per_cm3": 3.61, "volume_Å3_per_atom": 17.96, "magnetic_order": "ferromagnetic", "kind_of_order_is_decided_in_this_method": false, "net_moment_μB_per_formula_unit": 4.01, "dimensions_of_bonding": 2, "is_polar": false, "nearest_neighbours_Å": {"Mn–S": 2.33, "V–S": 2.36}, "neighbours": {"Mn": "6 S (4 at 2.33 and 2 at 2.36 Å) [MnS₆ octahedron]", "V": "6 S (4 at 2.36 and 2 at 2.37 Å) [VS₆ octahedron]", "S1": "1 Mn at 2.36 Å and 2 V at 2.36 Å", "S2": "2 Mn at 2.33 Å and 1 V at 2.37 Å"}, "shortest_distances_of_other_pairs_Å": {"Mn–Mn": 3.3, "V–V": 3.3, "Mn–V": 3.36}, "lowest_mixture_of_other_formulas": [{"formula": "MnS2", "space_group": "P-3m1", "share_of_atoms": 0.5, "formation_energy_eV_per_atom": -0.8, "structure_is_by_analogy": true}, {"formula": "V5S8", "space_group": "C2/m", "share_of_atoms": 0.361, "formation_energy_eV_per_atom": -1.218, "structure_is_from": "the Materials Project"}, {"formula": "VS4", "space_group": "C2/c", "share_of_atoms": 0.139, "formation_energy_eV_per_atom": -0.661, "structure_is_from": "the Materials Project"}], "energy_above_that_mixture_meV_per_atom": 32}, "notes_on_the_results": {"notes": ["The crystal's relaxation moved far from the starting structure.", "Through its 6 S, Mn shares edges with 2 Mn and 4 V. Through its 6 S, V shares edges with 4 Mn and 2 V.", "The strongest bonds, judged by their lengths, form layers, and the shortest contact between those is S–S at 3.46 Å.", "The magnetic order is undecided, since the lowest states are too close to rank with confidence.", "Its electrons could fill whole bands, but these overlap the next by at least 0.74 eV."]}, "run_times": {"relaxation_and_ground_state": ["The learned potential PET-OMat, first guess at the structure, which DFT may not use (6 atoms): 9 s on 4 vCPUs (Intel Xeon).", "r²SCAN+rVV10 single point (6 atoms, 90 k-points, spin-polarised): 9 s on 4 vCPUs (AMD EPYC).", "r²SCAN+rVV10 single point, 23 runs (spin-polarised, light settings): from 5 s (6 atoms, 360 k-points) to 16 s (12 atoms, 189 k-points) on 16 vCPUs, summing to 3.4 min.", "r²SCAN+rVV10 relaxation, 6 runs (spin-polarised): from 12 s (6 atoms, 350 k-points, 6 steps) to 22 s (6 atoms, 792 k-points, 6 steps) on 16 vCPUs, summing to 1.7 min.", "r²SCAN+rVV10 single point with band energies, 2 runs (6 atoms, 792 k-points, spin-polarised): 13 s (bands at 20 k-points) and 15 s (bands at 496 k-points) on 16 vCPUs (AMD EPYC).", "Together these used 91 vCPU-minutes."]}}